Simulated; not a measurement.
{"formula": "BaMoO4", "space_group": "I4_1/a", "property": "the gap in a hybrid made for molecules, with unscreened exchange at long range", "method": {"name": "a long-range corrected hybrid, starting from the crystal as relaxed in r²SCAN", "program": "dft", "settings": {"hybrid": "CAM-B3LYP"}, "run_in": "CAM-B3LYP", "as_run": ["The DFT code calculated the crystal as relaxed in r²SCAN, with no atom moved, in CAM-B3LYP, which has 19% exact exchange at short range and 65% at long range, with parameters fitted to molecules."], "in_general": "CAM-B3LYP (Yanai et al., 2004) and LC-ωPBE (Vydrov and Scuseria, 2006) lack a crystal's screening. Spin–orbit coupling and zero-point motion are left out. Allowing for those, in our tests CAM-B3LYP's gaps were 1 to 3 eV too wide in semiconductors and main-group oxides, and LC-ωPBE's 4 to 5, reaching 5 and 7 with partly filled d shells. CAM-B3LYP was within about 1 eV in alkali halides and alkaline-earth fluorides. The DFT code gives the levels and the moments. Our own scripts find the band edges, taking levels between the k-mesh's points from a like hybrid of shorter range."}, "notes": ["The DFT code calculated the crystal as relaxed in r²SCAN, with no atom moved, in CAM-B3LYP, which has 19% exact exchange at short range and 65% at long range, with parameters fitted to molecules."], "values": {"band_gap_by_CAM-B3LYP_in_eV": 8.79}, "structure": {"origin_choice": 2, "cell": {"a": 5.615, "c": 12.761}, "sites": [["Ba", "4a", 0, 0.25, 0.125], ["Mo", "4b", 0, 0.25, 0.625], ["O", "16f", 0.1209, 0.0177, 0.7025]], "relaxed_in": "r²SCAN", "starting_structure": "a measured one from the Crystallography Open Database"}, "notes_on_the_results": {"notes": ["Band gap (CAM-B3LYP): 8.79 eV, direct, at Γ. r²SCAN's own gap is 4.51 eV, and direct."]}, "run_times": {"this_calculation": ["CAM-B3LYP single point (12 atoms, 32 k-points): 36 s on 16 vCPUs (Intel Xeon).", "The DFT code, double-range-separated hybrid single point with band energies (12 atoms, 32 k-points, bands at 3 k-points): 32 s on 16 vCPUs (Intel Xeon).", "Together these used 18 vCPU-minutes."]}}